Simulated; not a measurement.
{"formula": "Ba2Au2Sn", "space_group": "Immm", "property": "relaxed structure and formation energy", "method": {"name": "r²SCAN", "program": "dft", "known_error": "On alloys and other crystals with few anions or none in our tests, it missed measured formation enthalpies by 0.05 eV per atom and volumes by 1.5% on average. Its competing phases and elements may have used any of our builds. Put on one zero, their energies agreed within 0.13 meV per atom in nine of ten, but about one magnetic run in fifty ended in another state."}, "notes": ["A learned potential took the relaxation's first steps, and DFT finished it. No distortion of lower symmetry was looked for, except any that an order of spins or orbitals brings, so the crystal may be unstable against one.", "The values with spin–orbit coupling rest on a further run, with no atom moved. All the others leave it out.", "The hull is built from a list of measured and predicted phases of these elements, in the same method. Most of those were relaxed by a learned potential and then loosely by DFT, which in a few left the potential's cell as it was.", "In our tests the cohesive energies of 22 transition metals missed by 0.4 eV per atom on average, and a compound carries its elements' errors in proportion.", "The states at the Fermi level are averaged over about 0.1 eV.", "The formation energy is relative to bcc Ba, fcc Au and grey Sn.", "Our list of phases has no other structure of this formula, so none was compared.", "r²SCAN puts grey tin, the reference for Sn, about 0.1 eV per atom too far below white tin, the metal (against the real difference in Mehl et al., arXiv:2010.07168). So a metal's formation energy can be about 0.1 eV too high for each Sn atom, as our fit to measured intermetallics also finds, with a wide scatter. That changes its energy above the hull only where elemental Sn is a competing phase."], "structure": {"cell": {"a": 4.845, "b": 6.555, "c": 9.607}, "sites": [["Ba", "4i", 0, 0, 0.2957], ["Au", "4g", 0, 0.2805, 0], ["Sn", "2b", 0, 0.5, 0.5]], "relaxed_in": "r²SCAN", "before_relaxation": {"source": "a calculated one from the Alexandria database", "space_group": "Immm", "cell": {"a": 4.893, "b": 6.598, "c": 9.702}, "sites": [["Ba", "4i", 0, 0, 0.2959], ["Au", "4g", 0, 0.2785, 0], ["Sn", "2b", 0, 0.5, 0.5]]}}, "values": {"formation_energy_eV_per_atom": -0.799, "energy_above_hull_meV_per_atom": 29, "cohesive_energy_eV_per_atom": 3.64, "band_gap_eV": 0.0, "states_at_fermi_level_per_eV_per_atom": 0.28, "unenhanced_sommerfeld_coefficient_mJ_per_K2_per_mol_of_atoms": 0.66, "density_g_per_cm3": 8.57, "volume_Å3_per_atom": 30.51, "magnetic_order": "none", "formation_energy_with_spin_orbit_eV_per_atom": -0.792, "band_gap_with_spin_orbit_eV": 0.0, "states_at_fermi_level_with_spin_orbit_per_eV_per_atom": 0.28, "dimensions_of_bonding": 3, "is_polar": false, "nearest_neighbours_Å": {"Au–Au": 2.88, "Au–Sn": 3.04, "Ba–Au": 3.38}, "neighbours": {"Ba": "6 Au (2 at 3.38 and 4 at 3.43 Å), 4 Sn (2 at 3.73 and 2 at 3.82 Å) and 5 Ba (1 at 3.92 and 4 at 4.17 Å)", "Au": "1 Au at 2.88 Å, 2 Sn at 3.04 Å and 6 Ba (2 at 3.38 and 4 at 3.43 Å)", "Sn": "4 Au at 3.04 Å and 8 Ba (4 at 3.73 and 4 at 3.82 Å) [distorted icosahedron]"}, "lowest_mixture_of_other_formulas": [{"formula": "BaAu2", "space_group": "P6/mmm", "share_of_atoms": 0.6, "formation_energy_eV_per_atom": -0.816, "structure_is_from": "the Materials Project"}, {"formula": "BaSn", "space_group": "Cmcm", "share_of_atoms": 0.4, "formation_energy_eV_per_atom": -0.846, "structure_is_from": "the Materials Project"}], "energy_above_that_mixture_meV_per_atom": 29}, "notes_on_the_results": {"notes": ["The relaxed crystal is itself among the listed phases, one from Alexandria.", "No lower state came from starting with parallel spins.", "Its electrons could fill whole bands, but these overlap the next by at least 1.18 eV."]}, "run_times": {"relaxation_and_ground_state": ["The learned potential PET-MAD, first guess at the structure, which DFT may not use (5 atoms): 11 s on 4 vCPUs (AMD EPYC).", "r²SCAN single point, 5 runs (5 atoms): from 8 s (72 k-points, spin-polarised) to 16 s (576 k-points) on 4 vCPUs (AMD EPYC), summing to 57 s.", "r²SCAN relaxation (5 atoms, 256 k-points, 5 steps): 25 s on 4 vCPUs (AMD EPYC).", "r²SCAN relaxation (5 atoms, 576 k-points, 4 steps): 11 s on 16 vCPUs (AMD EPYC).", "r²SCAN single point with band energies (5 atoms, 288 k-points, bands at 244 k-points): 25 s on 4 vCPUs (AMD EPYC).", "r²SCAN single point with density of states (5 atoms, 135 k-points, 1,080-point k-mesh for the density of states): 17 s on 4 vCPUs (AMD EPYC).", "r²SCAN+SOC single point with density of states (5 atoms, 135 k-points, 1,080-point k-mesh for the density of states): 17 s on 16 vCPUs (AMD EPYC).", "Together these used 16 vCPU-minutes."]}}